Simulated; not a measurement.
{"formula": "Y4RuAg", "space_group": "F-43m", "property": "optical response and colour of a metal", "method": {"name": "r²SCAN", "program": "dft", "known_error": "In our tests on 21 metals, its reflectance near 633 nm missed the measured one by 4 percentage points in the median, but by 19 to 28 in copper, TiN and AuAl₂, and in an earlier test by 38 in VN."}, "notes": ["The spectrum is that of independent particles, without local fields or spin–orbit coupling. The free electrons' damping isn't calculated, but taken as 0.1 eV. The transitions between bands are smeared by 0.1 eV, and their lifetimes, which would smooth peaks and dips, are left out.", "A reflectance is a flat surface's at normal incidence, and the colour is that of its mirror reflection in daylight. They and ε are means over polarisations. The film is free-standing and has that mean ε, and the sunlight is AM1.5G. The sphere is far smaller than the wavelength, and a value for a range is a mean over photon energy. The dip is the lowest clear local minimum from 390 to 750 nm, and its place is only rough.", "The lowest plasmon is taken as the first energy at which ε₁ rises through zero with an ε₂ under 2, or under 5 if that zero is sharp. The strongest peak of energy loss can lie far higher. Over 8 eV ε₁ often grazes zero, so the plasmon can be many eV wide, and another zero could have counted. Its energy hasn't been tested against measurement."], "structure": {"cell": {"a": 13.502}, "sites": [["Y", "16e", 0.0989, 0.0989, 0.0989], ["Y", "24f", 0.3111, 0, 0], ["Y", "24g", 0.5611, 0.25, 0.25], ["Ru", "16e", 0.8899, 0.8899, 0.8899], ["Ag", "16e", 0.3305, 0.3305, 0.3305]], "relaxed_in": "r²SCAN", "starting_structure": "a calculated one from the Alexandria database"}, "values": {"unscreened_plasma_energy_of_free_electrons_eV": 1.29, "lowest_plasmon_eV": 11.71, "interband_onset_eV": null, "reflectance_percent": {"450 nm": 58, "550 nm": 58, "633 nm": 53, "650 nm": 52}, "permittivity_at_633_nm": {"ε1": 5.0, "ε2": 23}, "dip_in_reflectance": {"wavelength_nm": 670, "reflectance_percent": 51}, "interband_ε2": {"0.5 eV": 59, "0.75 eV": 34, "1 eV": 38, "1.25 eV": 30, "1.5 eV": 24, "2 eV": 24, "3 eV": 12, "5 eV": 5.1}, "colour_CIELAB": {"L*": 81, "a*": -3, "b*": -2, "C*": 3}, "sunlight_absorbed_by_an_opaque_piece_percent": 42, "daylight_through_a_10_nm_film_percent": 18, "absorption_of_a_small_sphere_in_water_um2_per_um3": {"400 to 700 nm": 14, "700 to 1350 nm": 5.2}, "mean_interband_ε2_from_800_to_2500_nm": 35}, "ground_state": {"method": "r²SCAN", "program": "dft", "energy_above_hull_meV_per_atom": 30, "magnetic_order": "none"}, "notes_on_the_results": {"notes": ["The mean ε₁ first rises through zero at 0.70 eV, but with an ε₂ of 36 that is too damped to count as a plasmon. The lowest zero that is sharp, or has little loss, is the plasmon at 11.71 eV.", "The mean ε₂ of the transitions between bands is already over 1 at 0.3 eV, the lowest energy that is looked at, so no onset is given. A clear window, in which it stays under 1 just above the plasmon, is looked for only where the plasmon lies under 5 eV.", "The absorption of a small sphere of it in water has no strong, clear peak between 0.5 and 5 eV, but rises to 97 μm² per μm³ by 5 eV. The sphere's plasmon needs ε₁ near −3.5 and a small ε₂."]}, "run_times": {"this_property": ["r²SCAN single point with independent-particle optics (24 atoms, 5×5×5 k-mesh, 428 bands, k·p interpolation between the k-points): 8.3 min on 4 vCPUs (Intel Xeon)."]}}